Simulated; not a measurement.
{"formula": "ZnCoF5", "space_group": "P-1", "property": "electric field gradients and quadrupole couplings", "method": {"name": "r²SCAN+U (U = 2.3 eV on Co)", "program": "dft", "known_error": "In our tests on 74 crystals, none a known magnet or with a U, 83 quadrupole couplings lay typically 10% from the measured ones, but small ones can be far off, and in four salts with nearly degenerate d orbitals Fe's Mössbauer splittings were mostly 1.6 to 3 times too large."}, "notes": ["The gradients are for atoms at rest. Vzz is the tensor's principal value of largest size. A coupling is the size of eQVzz/h, for the isotope's tabulated quadrupole moment Q (Stone, IAEA, INDC(NDS)-0833, 2021). A site's number counts its element's sites in the structure's order.", "The gradients are those of the magnetic state, whose order, uneven filling of the orbitals or slight distortion can give a site a gradient or an asymmetry that the structure's symmetry forbids. Where it makes a site's atoms differ, the largest is given. An NQR line leaves out the hyperfine field of that order, which would split it.", "The remaining notes are on the crystal's structure and ground state.", "In our tests on five chlorides and bromides, the gap in r²SCAN with a U was up to 1.5 eV too narrow. We have tested no fluoride, whose gap may be several eV too narrow.", "r²SCAN+U can choose the wrong magnetic order, or give one to a crystal that really has none."], "caution": "The crystal's structure or ground state is in some doubt; see the notes after the results.", "values": {"sites": {"Zn": {"Vzz_1e21_V_per_m2": 3.17, "asymmetry": 0.29, "isotope": "67Zn", "quadrupole_coupling_size_MHz": 9.34, "highest_NQR_line_MHz": 2.76}, "Co1": {"Vzz_1e21_V_per_m2": 17.9, "asymmetry": 0.37, "Vzz_axis": "towards a neighbouring F", "isotope": "59Co", "quadrupole_coupling_size_MHz": 182, "highest_NQR_line_MHz": 38.4}, "Co2": {"Vzz_1e21_V_per_m2": 16.0, "asymmetry": 0.46, "Vzz_axis": "towards a neighbouring F", "isotope": "59Co", "quadrupole_coupling_size_MHz": 162, "highest_NQR_line_MHz": 34.0}, "F1": {"Vzz_1e21_V_per_m2": -8.94, "asymmetry": 0.68}, "F2": {"Vzz_1e21_V_per_m2": 12.6, "asymmetry": 0.11}, "F3": {"Vzz_1e21_V_per_m2": 13.5, "asymmetry": 0.08}, "F4": {"Vzz_1e21_V_per_m2": 8.44, "asymmetry": 0.79}, "F5": {"Vzz_1e21_V_per_m2": 11.3, "asymmetry": 0.25}}}, "structure": {"cell": {"a": 5.132, "b": 5.308, "c": 7.204, "alpha": 109.78, "beta": 96.46, "gamma": 107.99}, "sites": [["Zn", "2i", 0.4652, 0.2374, 0.7644], ["Co", "1a", 0, 0, 0], ["Co", "1g", 0, 0.5, 0.5], ["F", "2i", 0.1142, 0.8728, 0.7407], ["F", "2i", 0.1798, 0.3608, 0.6521], ["F", "2i", 0.2717, 0.9059, 0.1204], ["F", "2i", 0.292, 0.3539, 0.0372], ["F", "2i", 0.3482, 0.7125, 0.4508]], "relaxed_in": "r²SCAN+U (U = 2.3 eV on Co)", "starting_structure": "a calculated one from the Alexandria database"}, "ground_state": {"method": "r²SCAN+U", "program": "dft", "energy_above_hull_meV_per_atom": 33, "magnetic_order": "antiferromagnetic"}, "notes_on_the_results": {"notes": ["By Löwdin's projections, Co1's d orbitals hold 6.70 electrons, and dxy + dx²−y² − (dxz + dyz)/2 − dz² is +0.74, with z along the axis of Vzz; Co2's d orbitals hold 6.69 electrons, and dxy + dx²−y² − (dxz + dyz)/2 − dz² is +0.73, with z along the axis of Vzz. These counts move charge from anions to cations, so they compare only between sites with like neighbours, and to about 0.03 electron. A positive imbalance makes Vzz more positive, but uneven p orbitals, which aren't counted, often outweigh it.", "The remaining notes are on the crystal's structure and ground state.", "The electrons with a U may settle in several states, and this is the lowest that a search found in this cell."]}, "run_times": {"this_property": ["r²SCAN+U single point with electric field gradients (28 atoms, 120 k-points, spin-polarised): 98 s on 16 vCPUs (AMD EPYC).", "r²SCAN+U single point (28 atoms, 120 k-points, spin-polarised): 95 s on 16 vCPUs (AMD EPYC).", "Together these used 51 vCPU-minutes."]}}